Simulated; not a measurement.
{"formula": "Ba3Mg4Au4", "space_group": "I-43m", "property": "optical response and colour of a metal", "method": {"name": "r²SCAN", "program": "dft", "known_error": "In our tests on 21 metals, its reflectance near 633 nm missed the measured one by 4 percentage points in the median, but by 19 to 28 in copper, TiN and AuAl₂, and in an earlier test by 38 in VN."}, "notes": ["The spectrum is that of independent particles, without local fields or spin–orbit coupling. The free electrons' damping isn't calculated, but taken as 0.1 eV. The transitions between bands are smeared by 0.1 eV, and their lifetimes, which would smooth peaks and dips, are left out.", "A reflectance is a flat surface's at normal incidence, and the colour is that of its mirror reflection in daylight. They and ε are means over polarisations. The film is free-standing and has that mean ε, and the sunlight is AM1.5G. The sphere is far smaller than the wavelength, and a value for a range is a mean over photon energy. The dip is the lowest clear local minimum from 390 to 750 nm, and its place is only rough.", "r²SCAN puts the filled d bands of Au too high, so any transitions from them begin too low, in a true metal by some tenths of an eV.", "The lowest plasmon is taken as the first energy at which ε₁ rises through zero with an ε₂ under 2, or under 5 if that zero is sharp. The strongest peak of energy loss can lie far higher."], "values": {"unscreened_plasma_energy_of_free_electrons_eV": 3.59, "lowest_plasmon_eV": 7.93, "interband_onset_eV": null, "reflectance_percent": {"450 nm": 63, "550 nm": 60, "633 nm": 64, "650 nm": 65}, "permittivity_at_633_nm": {"ε1": -8.5, "ε2": 11}, "dip_in_reflectance": {"wavelength_nm": 520, "reflectance_percent": 58}, "interband_ε2": {"0.5 eV": 73, "0.75 eV": 40, "1 eV": 32, "1.25 eV": 25, "1.5 eV": 19, "2 eV": 10, "3 eV": 3.5, "5 eV": 5.0}, "plasmonic_quality_−ε1/ε2_at_633_nm": 0.79, "colour_CIELAB": {"L*": 82, "a*": 3, "b*": -1, "C*": 3}, "sunlight_absorbed_by_an_opaque_piece_percent": 34, "daylight_through_a_10_nm_film_percent": 39, "absorption_of_a_small_sphere_in_water_um2_per_um3": {"400 to 700 nm": 38, "700 to 1350 nm": 5.6}, "mean_interband_ε2_from_800_to_2500_nm": 34}, "structure": {"cell": {"a": 8.535}, "sites": [["Ba", "6b", 0, 0.5, 0.5], ["Mg", "8c", 0.1309, 0.1309, 0.1309], ["Au", "8c", 0.3134, 0.3134, 0.3134]], "relaxed_in": "r²SCAN", "starting_structure": "a calculated one from the Alexandria database"}, "ground_state": {"method": "r²SCAN", "program": "dft", "energy_above_hull_meV_per_atom": 47, "magnetic_order": "none"}, "notes_on_the_results": {"notes": ["The mean ε₁ first rises through zero at 3.90 eV, but with an ε₂ of 4.0 that is too damped to count as a plasmon. With such a loss a zero counts only if its width is under a fifth of its energy, and this one's width is 1.36 eV. The lowest zero that is sharp, or has little loss, is the plasmon at 7.93 eV.", "Up to 8 eV, the mean ε₂ of the transitions between bands has a local peak of 6.0 at 4.3 eV. It is already over 1 at 0.3 eV, the lowest energy that is looked at, so no onset is given. A clear window, in which it stays under 1 just above the plasmon, is looked for only where the plasmon lies under 5 eV.", "Between 0.5 and 5 eV, a small sphere of it in water absorbs with its most prominent peak at 3.07 eV, where its cross-section for each volume is 97 μm² per μm³ and ε is −2.9 + 3.3i. The sphere's plasmon needs ε₁ near −3.5 and a small ε₂.", "The remaining notes are on the crystal's structure and ground state.", "Another structure of this formula, one from Alexandria in space group Immm, lies 43 meV per atom below the crystal."]}, "run_times": {"this_property": ["r²SCAN single point with independent-particle optics (11 atoms, 6×6×6 k-mesh, 174 bands, k·p interpolation between the k-points): 53 s on 4 vCPUs (AMD EPYC)."]}}